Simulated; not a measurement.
{"formula": "Cu4In3Sn", "space_group": "Pmm2", "property": "optical response and colour of a metal", "method": {"name": "r²SCAN", "program": "dft", "known_error": "In our tests on 21 metals, its reflectance near 633 nm missed the measured one by 4 percentage points in the median, but by 19 to 28 in copper, TiN and AuAl₂, and in an earlier test by 38 in VN."}, "notes": ["The spectrum is that of independent particles, without local fields or spin–orbit coupling. The free electrons' damping isn't calculated, but taken as 0.1 eV. The transitions between bands are smeared by 0.1 eV, and their lifetimes, which would smooth peaks and dips, are left out.", "A reflectance is a flat surface's at normal incidence, and the colour is that of its mirror reflection in daylight. They and ε are means over polarisations. The film is free-standing and has that mean ε, and the sunlight is AM1.5G. The sphere is far smaller than the wavelength, and a value for a range is a mean over photon energy.", "r²SCAN puts the filled d bands of Cu too high, so any transitions from them begin too low, in a true metal by some tenths of an eV.", "The lowest plasmon is taken as the first energy at which ε₁ rises through zero with an ε₂ under 2, or under 5 if that zero is sharp. The strongest peak of energy loss can lie far higher. Over 8 eV ε₁ often grazes zero, so the plasmon can be many eV wide, and another zero could have counted. Its energy hasn't been tested against measurement.", "The remaining notes are on the crystal's structure and ground state.", "r²SCAN puts grey tin, the reference for Sn, about 0.1 eV per atom too far below white tin, the metal (against the real difference in Mehl et al., arXiv:2010.07168). So a metal's formation energy can be about 0.1 eV too high for each Sn atom, as our fit to measured intermetallics also finds, with a wide scatter. That changes its energy above the hull only where elemental Sn is a competing phase."], "values": {"unscreened_plasma_energy_of_free_electrons_eV": 7.87, "least_unscreened_plasma_energy_over_polarisations_eV": 6.92, "polarisation_of_plasmon_and_onset": "along a", "lowest_plasmon_eV": 11.98, "interband_onset_eV": null, "reflectance_percent": {"450 nm": 75, "550 nm": 75, "633 nm": 73, "650 nm": 73}, "permittivity_at_633_nm": {"ε1": -16, "ε2": 23}, "interband_ε2": {"0.5 eV": 149, "0.75 eV": 67, "1 eV": 32, "1.25 eV": 17, "1.5 eV": 16, "2 eV": 22, "3 eV": 9.6, "5 eV": 4.5}, "plasmonic_quality_−ε1/ε2_at_633_nm": 0.71, "colour_CIELAB": {"L*": 89, "a*": -2, "b*": 0, "C*": 2}, "sunlight_absorbed_by_an_opaque_piece_percent": 19, "daylight_through_a_10_nm_film_percent": 16, "width_of_hyperbolic_range_eV": 0.0, "absorption_of_a_small_sphere_in_water_um2_per_um3": {"400 to 700 nm": 10, "700 to 1350 nm": 2.4}, "mean_interband_ε2_from_800_to_2500_nm": 47}, "structure": {"cell": {"a": 3.547, "b": 4.101, "c": 9.711}, "sites": [["Cu", "1a", 0, 0, 0], ["Cu", "1b", 0, 0.5, 0.1492], ["Cu", "1c", 0.5, 0, 0.5029], ["Cu", "1d", 0.5, 0.5, 0.652], ["In", "1a", 0, 0, 0.7204], ["In", "1b", 0, 0.5, 0.4283], ["In", "1c", 0.5, 0, 0.2259], ["Sn", "1d", 0.5, 0.5, 0.9301]], "relaxed_in": "r²SCAN", "starting_structure": "a guess, made by putting other elements into another crystal's structure, and relaxing or resizing it with learned potentials"}, "ground_state": {"method": "r²SCAN", "program": "dft", "energy_above_hull_meV_per_atom": 77, "magnetic_order": "none"}, "notes_on_the_results": {"notes": ["The free electrons' plasma energy is 7.87 eV (8.6 along a, 8.0 along b and 6.9 along c). The plasmon is given for light polarised along a, where the crystal conducts best. With the transitions between bands, the lowest plasmon lies at 11.98 eV, where that polarisation's ε₁ rises through zero and ε₂, with the free electrons' part, is 0.64.", "Up to 8 eV, the mean ε₂ of the transitions between bands has a local peak of 22 at 2.0 eV. For light polarised along a, the ε₂ of the transitions between bands is already over 1 at 0.3 eV, the lowest energy that is looked at, so no onset is given. A clear window, in which it stays under 1 just above the plasmon, is looked for only where the plasmon lies under 5 eV.", "At 633 nm, by axis, ε is −27 + 17i along a, −14 + 19i along b and −8.3 + 33i along c. Depending on the polarisation, it reflects 82% along a, 70% along b and 66% along c, a contrast of 16 points.", "The absorption of a small sphere of it in water has no strong, clear peak between 0.5 and 5 eV, but rises to 100 μm² per μm³ by 5 eV. The sphere's plasmon needs ε₁ near −3.5 and a small ε₂."]}, "run_times": {"this_property": ["r²SCAN single point with independent-particle optics (8 atoms, 432 k-points, 216-point k-mesh for the optics, 110 bands, k·p interpolation between the k-points): 1.8 min on 4 vCPUs (AMD EPYC)."]}}